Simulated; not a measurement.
{"formula": "Nb2CoNi3", "space_group": "P6_3/mmc", "property": "Bader charges", "method": {"name": "r²SCAN, with Bader's analysis of the density", "program": "our DFT code", "known_error": "In our tests on over 100 crystals, our DFT code's and VASP's mean charges of an element differed by 0.01 e in the median, and by about 0.3 e at most, in perchlorates, where our DFT code's match a calculation with all the electrons."}, "notes": ["A Bader charge is not an oxidation state: in a salt it's usually smaller, and in an alloy it also counts how the atoms share the space.", "Our own script averages the atoms' charges, and gives any maximum of the density on a bond between two like atoms of a non-metal or metalloid to those atoms.", "Electrons between the atoms, as in an electride, count as an atom's unless the density has a maximum there.", "The remaining notes are on the crystal's structure and ground state.", "r²SCAN puts the magnetic metals Cr, Fe and Co too low in energy beside many of their compounds, so one that has been made can seem unstable, most of all where that element is among its competing phases.", "r²SCAN can give a metal moments that are too large, or that the real one lacks, and can choose the wrong order."], "structure": {"cell": {"a": 4.756, "c": 7.829}, "sites": [["Nb", "4f", "1/3", "2/3", 0.0617], ["Co", "2a", 0, 0, 0], ["Ni", "6h", 0.8317, 0.6634, 0.25]], "relaxed_in": "r²SCAN", "starting_structure": "a calculated one from the Alexandria database"}, "values": {"mean_charges_e": {"Nb": 0.97, "Co": -0.37, "Ni": -0.53}, "mean_basin_volumes_Å3": {"Nb": 14.2, "Co": 12.1, "Ni": 12.1}}, "ground_state": {"method": "r²SCAN", "program": "our DFT code", "energy_above_hull_meV_per_atom": 88, "magnetic_order": "ferromagnetic"}, "run_times": {"this_property": ["Our DFT code, r²SCAN single point with Bader charges (12 atoms, 847 k-points, spin-polarised): 63 s on 16 vCPUs (Intel Xeon)."]}}